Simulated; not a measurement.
{"formula": "Sr2MnHfO6", "space_group": "I4/m", "property": "band gap", "method": {"name": "HSE06, without phonons or spin–orbit coupling, but for the values that name the coupling", "program": "dft", "known_error": "In our tests on 44 magnetic insulators of 3d metals, HSE06 missed the measured gap, mostly an edge of absorption, by 0.7 eV on average, and was usually too wide."}, "notes": ["Whether the gap is direct is judged in the zone of the magnetic cell, which is twice as large as the crystal's primitive cell and folds its bands.", "Excitations within a partly filled d shell can absorb light far below this gap.", "That is with the moments along c, and is only an estimate, since a magnet's band edges may be other states in the two methods.", "The remaining notes are on the crystal's structure and ground state.", "r²SCAN+U can choose the wrong magnetic order, or give one to a crystal that really has none."], "caution": "The crystal's structure or ground state is in some doubt; see the notes after the results.", "values": {"band_gap_eV": 3.46, "gap_type": "direct", "least_direct_gap_eV": 3.46, "band_gap_with_spin_orbit_eV": 3.45, "sizes_of_the_largest_moments_within_atomic_spheres_μB": {"Mn": 2.6}}, "structure": {"cell": {"a": 5.566, "c": 7.919}, "sites": [["Sr", "4d", 0, 0.5, 0.25], ["Mn", "2a", 0, 0, 0], ["Hf", "2b", 0, 0, 0.5], ["O", "4e", 0, 0, 0.2404], ["O", "8h", 0.2144, 0.266, 0]], "relaxed_in": "r²SCAN+U (U = 1.7 eV on Mn)", "starting_structure": "a calculated one, made by putting other elements into a structure from the Materials Project or the Crystallography Open Database and relaxing it with the learned potential PET-OMat"}, "ground_state": {"method": "r²SCAN+U", "program": "dft", "energy_above_hull_meV_per_atom": 0, "band_gap_eV": 2.31, "band_gap_with_spin_orbit_eV": 2.3, "magnetic_order": "antiferromagnetic"}, "notes_on_the_results": {"notes": ["The gap with spin–orbit coupling is HSE06's, less the 0.01 eV that the coupling takes from the gap in r²SCAN+U on this structure.", "The remaining notes are on the crystal's structure and ground state.", "In rougher runs, whose k-points may differ, another magnetic order has nearly the lowest one's energy, and a gap in r²SCAN+U that is about 0.4 eV wider."]}, "run_times": {"this_property": ["HSE06 single point with band energies (20 atoms, 32 k-points, bands at 2 k-points, spin-polarised): 47 s on 16 vCPUs (AMD EPYC)."]}}